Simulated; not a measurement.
{"formula": "Cs2Pb(SO4)2", "space_group": "R-3m", "property": "spin–orbit splittings at the band edges", "method": {"name": "r²SCAN with spin–orbit coupling", "program": "dft", "known_error": "In our tests on 11 semiconductors with no atom heavier than tellurium, r²SCAN's split-off energies were typically 5% under the measured ones (in Carrier and Wei, arXiv:cond-mat/0403409), while its gaps are usually too narrow, and its spin splittings have had only one test against measurement (Sakano et al., arXiv:1205.3005)."}, "notes": ["The bands, and so the gap, were made self-consistent with spin–orbit coupling, with no atom moved.", "The crystal has an inversion, which with time reversal keeps every level twofold, so no band's spins are split.", "Coordinates of k are in the reciprocal axes of the conventional cell.", "The remaining notes are on the crystal's structure and ground state.", "The gap in r²SCAN is typically 20 to 30% too narrow, by our tests.", "With spin–orbit coupling a gap in r²SCAN is usually too narrow, so it needn't be nearer the real one than the gap without."], "structure": {"cell": {"a": 5.715, "c": 23.186}, "sites": [["Cs", "6c", 0, 0, 0.203], ["Pb", "3a", 0, 0, 0], ["S", "6c", 0, 0, 0.3916], ["O", "6c", 0, 0, 0.3284], ["O", "18h", 0.1417, 0.8583, 0.5861]], "relaxed_in": "r²SCAN", "starting_structure": "a calculated one, made by putting other elements into a structure from the Materials Project or the Crystallography Open Database and relaxing it with the learned potential PET-OMat"}, "values": {"r²SCAN_gap_without_the_coupling_eV": 4.91, "r²SCAN_gap_with_the_coupling_eV": 4.06, "valence_top_at": "near k = (0.33, 0.33, 0)", "conduction_bottom_at": "zone-boundary point k = (0, 0, 1.5)", "valence_spin_splitting_meV": 0, "valence_spin_splitting_coefficient_α_eV_Å": 0, "conduction_spin_splitting_meV": 0, "conduction_spin_splitting_coefficient_α_eV_Å": 0}, "ground_state": {"method": "r²SCAN", "program": "dft", "energy_above_hull_meV_per_atom": 11, "magnetic_order": "none"}, "notes_on_the_results": {"notes": ["Without the coupling, the conduction edge at the zone-boundary point k = (0.5, 0, 0.5) has three levels within 1.50 eV. With it, the second pair of levels there lies 1.76 eV higher than the first, and the third 2.49 eV higher. The closest fit to one threefold level has a split-off energy of 1.78 eV. That doesn't count as a value, since levels so far apart may be unrelated, and fit by chance.", "Without the coupling, the valence edge isn't a threefold level that lies clear of the other bands, so it gets no split-off energy."]}, "run_times": {"this_property": ["r²SCAN+SOC single point with band energies (13 atoms, 49 k-points, with a search for the band edges over many further k-points): 6 s on 16 vCPUs (AMD EPYC)."]}}